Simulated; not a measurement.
{"formula": "Rb2(H3PO4)(SeO4)", "space_group": "Pc", "property": "band gap under pressure", "method": {"name": "r²SCAN, from cells of slightly less and more volume with the shape and atoms relaxed, at 0 K", "program": "dft", "known_error": "In our tests of r²SCAN on nine mostly stiff crystals without moments, the gap's dE/d ln V was on average 1.0 eV from the measured one and its dE/dP 7 meV per GPa, though a soft crystal's error per GPa can be many times that."}, "notes": ["The remaining notes are on the crystal's structure and ground state.", "The gap in r²SCAN is typically 20 to 30% too narrow, by our tests."], "caution": "The crystal's structure or ground state is in some doubt; see the notes after the results.", "structure": {"cell": {"a": 7.478, "b": 7.7, "c": 9.683, "beta": 128.17}, "sites": [["Rb", "2a", 0, 0.0689, 0], ["Rb", "2a", 0.2165, 0.4373, 0.436], ["H", "2a", 0.5089, 0.3417, 0.8344], ["H", "2a", 0.6421, 0.2626, 0.2519], ["H", "2a", 0.7306, 0.2267, 0.6061], ["P", "2a", 0.762, 0.4449, 0.4727], ["Se", "2a", 0.469, 0.0626, 0.9695], ["O", "2a", 0.2641, 0.0791, 0.3829], ["O", "2a", 0.4327, 0.2181, 0.0687], ["O", "2a", 0.4662, 0.1527, 0.8125], ["O", "2a", 0.5202, 0.4756, 0.8333], ["O", "2a", 0.7202, 0.0285, 0.6138], ["O", "2a", 0.7846, 0.2935, 0.3761], ["O", "2a", 0.7589, 0.3571, 0.618], ["O", "2a", 0.9509, 0.4282, 0.0537]], "relaxed_in": "r²SCAN", "starting_structure": "a calculated one from the Materials Project"}, "values": {"gap_slope_with_pressure_meV_per_GPa": 90.8, "gap_slope_with_log_volume_eV": -2.06, "least_direct_gap_slope_with_log_volume_eV": -2.23, "hydrostatic_bulk_modulus_GPa": 22.7}, "ground_state": {"method": "r²SCAN", "program": "dft", "energy_above_hull_meV_per_atom": 0, "band_gap_eV": 5.13, "magnetic_order": "none"}, "notes_on_the_results": {"notes": ["With 2% less and more volume (steps of 0.02 in ln V), and the shape and atoms relaxed, the pressure changes by +0.48 and −0.43 GPa, which is a bulk modulus of 22.7 GPa. Each 1% of volume changes a by 0.38%, b by 0.19% and c by 0.51%, and the angles too.", "The r²SCAN gap changes by +42 meV when squeezed and by −40 meV when stretched, so dE/d ln V is −2.06 eV and dE/dP is 90.8 meV per GPa.", "The least direct gap changes by +45 meV when squeezed and by −44 meV when stretched, so its dE/d ln V is −2.23 eV and its dE/dP is 98.3 meV per GPa.", "The remaining notes are on the crystal's structure and ground state.", "Learned potentials relaxed some other structures of this formula and put them higher, and DFT didn't calculate them, so one may still be lower."]}, "run_times": {"this_property": ["r²SCAN relaxation in a fixed cell, 9 runs (30 atoms, 90 k-points): from 42 s (2 steps) to 88 s (7 steps) on 16 vCPUs (AMD EPYC), summing to 11 min.", "r²SCAN single point with band energies, 3 runs (30 atoms, 3×3×3 k-mesh): from 18 s (bands at 35 k-points) to 18 s (bands at 33 k-points) on 16 vCPUs (AMD EPYC), summing to 54 s.", "Together these used 3.1 vCPU-hours."]}}